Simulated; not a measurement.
{"formula": "SrAg2Zn", "space_group": "Pnma", "property": "orbital make-up of the electronic states", "method": {"name": "r²SCAN, with Löwdin's projections of the states", "program": "our DFT code", "known_error": "In our tests on 61 crystals, our DFT code and VASP agreed within 0.05 eV on a centre and 1 point on a share nine times in ten, but another choice of orbitals often changes a share by 10 to 60% of itself, and typically moves a centre by 0.1 eV, or by 0.3 for an early metal's d and 0.7 for a metal's p."}, "notes": ["Our DFT code projects the states on free atoms' orbitals, made orthogonal by Löwdin's method, and our own script averages over energy, so counts and shares are approximate.", "A shell's centre is the mean energy of the middle 80% of its filled states, over all its element's atoms, and its marks are the means around their 10% and 90% points. Its count includes its share of the bonds, so a formally empty shell has one too.", "In our tests against measurement (in arXiv:1505.05245 and arXiv:2007.11150), r²SCAN put the d states of Zn and Cd 1.6 to 3.2 eV too high.", "Energies are from the Fermi level, and states are counted down to −12 eV, or −17 for Zn 3d. A shell may have gaps between its marks, so its centre is a mean and needn't be a level. Weight in a distant band can pull a mark far out, and the centre too.", "Densities of states are of both spins, and are converged to about 5%, except beside narrow peaks and in dips. Those at the Fermi level are averaged over about 0.1 eV, so beside a steep edge they take in its tail.", "The empty d shell of Sr is projected on for the shares, and not for the counts.", "The d shell of Sr is wide enough to take in part of the neighbours' states, so its weight at the Fermi level can be too high."], "caution": "Some of these results are doubtful; see the notes after them.", "values": {"filled_shells": {"Ag 4d": {"electrons_per_atom": 9.9, "centre_eV": -4.99, "lower_mark_eV": -5.8, "upper_mark_eV": -4.3}, "Zn 3d": {"electrons_per_atom": 10.0, "centre_eV": -7.51, "lower_mark_eV": -7.6, "upper_mark_eV": -7.1}}, "states_at_the_fermi_level_per_eV_per_atom": 0.45, "mean_states_per_eV_per_atom_in_ranges_from_the_fermi_level": {"−1.5 to 0 eV": 0.35, "−0.3 to 0 eV": 0.44, "0 to 0.3 eV": 0.44, "0 to 1.5 eV": 0.45}, "shares_at_the_fermi_level_percent": {"Sr 4d": 37, "Ag 4d": 4, "the rest": 59}, "states_at_the_fermi_level_per_eV_per_atom_of_its_element": {"Sr 4d": 0.68, "Ag 4d": 0.033, "Zn 3d": 0.006}}, "structure": {"cell": {"a": 8.189, "b": 7.379, "c": 5.92}, "sites": [["Sr", "4c", 0.0358, 0.25, 0.1302], ["Ag", "8d", 0.1706, 0.0593, 0.5947], ["Zn", "4c", 0.3758, 0.25, 0.8629]], "relaxed_in": "r²SCAN", "starting_structure": "a calculated one from the Alexandria database"}, "ground_state": {"method": "r²SCAN", "program": "our DFT code", "energy_above_hull_meV_per_atom": 30, "magnetic_order": "none"}, "notes_on_the_results": {"notes": ["Within 1.5 eV of the Fermi level the density of states, per eV and atom and averaged over about 0.1 eV, is highest (0.56) at +0.95 eV. Within 1.5 eV of the Fermi level it is lowest (0.25) at the lower end of that range.", "The rest of the states lies in shells that aren't named, such as most elements' outer s, or in no orbital, as between the atoms. At the Fermi level it is so large that the named shells are a poor description. Most metals' empty p shells aren't projected on, so their neighbours' counts and shares take in part of that weight."]}, "run_times": {"this_property": ["Our DFT code, r²SCAN single point with density of states, 2 runs (16 atoms, 150 k-points, 792-point k-mesh for the density of states): 49 to 53 s each on 16 vCPUs (AMD EPYC).", "Of these, the runs added for the analysis of the shells (methods run: r²SCAN) used 13 vCPU-minutes.", "Of these, the runs added for the analysis of the Fermi level (methods run: r²SCAN) used 14 vCPU-minutes.", "A calculation may also rest on runs that weren't added for it."]}}